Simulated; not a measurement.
{"formula": "C6H20FeN14O8", "space_group": "P-1", "property": "electric field gradients and quadrupole couplings", "method": {"name": "r²SCAN+rVV10", "program": "dft", "known_error": "In our tests on 74 crystals, none a known magnet or with a U, 83 quadrupole couplings lay typically 10% from the measured ones, but small ones can be far off, and in four salts with nearly degenerate d orbitals Fe's Mössbauer splittings were mostly 1.6 to 3 times too large."}, "notes": ["The gradients are for atoms at rest. Vzz is the tensor's principal value of largest size. A coupling is the size of eQVzz/h, for the isotope's tabulated quadrupole moment Q (Stone, IAEA, INDC(NDS)-0833, 2021). A site's number counts its element's sites in the structure's order.", "The gradients are those of the magnetic state, whose order, uneven filling of the orbitals or slight distortion can give a site a gradient or an asymmetry that the structure's symmetry forbids. Where it makes a site's atoms differ, the largest is given. An NQR line leaves out the hyperfine field of that order, which would split it.", "Our tests had no ²H, and no ¹⁴N in a molecule. Where water or a CH₃, NH₃ or NH₄ group turns, a measured coupling is an average, and can be far smaller.", "The remaining notes are on the crystal's structure and ground state.", "Without a U, the gap in r²SCAN+rVV10 of a compound with moments on an open d shell can be several times too narrow.", "r²SCAN+rVV10 can choose the wrong magnetic order, or give one to a crystal that really has none."], "caution": "Some of these results are doubtful; see the notes after them.", "structure": {"cell": {"a": 6.359, "b": 7.405, "c": 10.585, "alpha": 104.14, "beta": 94.81, "gamma": 110.7}, "sites": [["Fe", "1a", 0, 0, 0], ["C", "2i", 0.1253, 0.2874, 0.2896], ["C", "2i", 0.2288, 0.5885, 0.2662], ["C", "2i", 0.27, 0.5668, 0.4966], ["O", "2i", 0.1944, 0.0877, 0.6359], ["O", "2i", 0.2113, 0.1761, 0.899], ["O", "2i", 0.2699, 0.9471, 0.094], ["O", "2i", 0.3643, 0.6394, 0.9662], ["N", "2i", 0.0971, 0.2695, 0.1626], ["N", "2i", 0.1625, 0.4599, 0.1477], ["N", "2i", 0.2087, 0.4872, 0.3593], ["N", "2i", 0.2524, 0.4505, 0.5763], ["N", "2i", 0.3301, 0.5831, 0.6974], ["N", "2i", 0.354, 0.7628, 0.5611], ["N", "2i", 0.3899, 0.7669, 0.6888], ["H", "2i", 0.086, 0.1661, 0.3346], ["H", "2i", 0.2129, 0.1434, 0.8032], ["H", "2i", 0.2087, 0.1969, 0.5964], ["H", "2i", 0.2648, 0.0028, 0.5869], ["H", "2i", 0.2635, 0.5355, 1.0006], ["H", "2i", 0.2902, 0.7506, 0.2894], ["H", "2i", 0.3108, 0.839, 0.0411], ["H", "2i", 0.3382, 0.5889, 0.869], ["H", "2i", 0.3713, 0.2496, 0.9476], ["H", "2i", 0.4025, 0.0426, 0.1622]], "relaxed_in": "r²SCAN+rVV10", "starting_structure": "a measured one from the Crystallography Open Database"}, "values": {"sites": {"Fe": {"Vzz_1e21_V_per_m2": 17.7, "asymmetry": 0.17}, "C1": {"Vzz_1e21_V_per_m2": -2.62, "asymmetry": 0.24}, "C2": {"Vzz_1e21_V_per_m2": -2.63, "asymmetry": 0.18}, "C3": {"Vzz_1e21_V_per_m2": -1.15, "asymmetry": 0.97}, "O1": {"Vzz_1e21_V_per_m2": -13.9, "asymmetry": 0.79, "isotope": "17O", "quadrupole_coupling_size_MHz": 8.62, "highest_NQR_line_MHz": 2.36}, "O2": {"Vzz_1e21_V_per_m2": -12.9, "asymmetry": 0.68, "isotope": "17O", "quadrupole_coupling_size_MHz": 8.0, "highest_NQR_line_MHz": 2.23}, "O3": {"Vzz_1e21_V_per_m2": -13.2, "asymmetry": 0.72, "isotope": "17O", "quadrupole_coupling_size_MHz": 8.17, "highest_NQR_line_MHz": 2.27}, "O4": {"Vzz_1e21_V_per_m2": -12.4, "asymmetry": 0.81, "isotope": "17O", "quadrupole_coupling_size_MHz": 7.68, "highest_NQR_line_MHz": 2.09}, "N1": {"Vzz_1e21_V_per_m2": -7.28, "asymmetry": 0.75, "Vzz_axis": "at 40° to its shortest bond (to C)", "isotope": "14N", "quadrupole_coupling_size_MHz": 3.6, "highest_NQR_line_MHz": 3.37}, "N2": {"Vzz_1e21_V_per_m2": -8.97, "asymmetry": 0.55, "Vzz_axis": "at 39° to its shortest bond (to C)", "isotope": "14N", "quadrupole_coupling_size_MHz": 4.43, "highest_NQR_line_MHz": 3.93}, "N3": {"Vzz_1e21_V_per_m2": -5.25, "asymmetry": 0.28, "Vzz_axis": "along a", "isotope": "14N", "quadrupole_coupling_size_MHz": 2.59, "highest_NQR_line_MHz": 2.13}, "N4": {"Vzz_1e21_V_per_m2": -7.3, "asymmetry": 0.71, "Vzz_axis": "at 41° to its shortest bond (to C)", "isotope": "14N", "quadrupole_coupling_size_MHz": 3.61, "highest_NQR_line_MHz": 3.34}, "N5": {"Vzz_1e21_V_per_m2": -8.29, "asymmetry": 0.63, "Vzz_axis": "at 52° to its shortest bond (to N)", "isotope": "14N", "quadrupole_coupling_size_MHz": 4.1, "highest_NQR_line_MHz": 3.72}, "N6": {"Vzz_1e21_V_per_m2": -7.62, "asymmetry": 0.65, "Vzz_axis": "at 41° to its shortest bond (to C)", "isotope": "14N", "quadrupole_coupling_size_MHz": 3.77, "highest_NQR_line_MHz": 3.44}, "N7": {"Vzz_1e21_V_per_m2": -8.42, "asymmetry": 0.61, "Vzz_axis": "at 52° to its shortest bond (to N)", "isotope": "14N", "quadrupole_coupling_size_MHz": 4.16, "highest_NQR_line_MHz": 3.75}, "H1": {"Vzz_1e21_V_per_m2": 2.7, "asymmetry": 0.11, "isotope": "2H", "quadrupole_coupling_size_MHz": 0.187, "highest_NQR_line_MHz": 0.145}, "H2": {"Vzz_1e21_V_per_m2": 3.16, "asymmetry": 0.13, "isotope": "2H", "quadrupole_coupling_size_MHz": 0.218, "highest_NQR_line_MHz": 0.171}, "H3": {"Vzz_1e21_V_per_m2": 3.47, "asymmetry": 0.13, "isotope": "2H", "quadrupole_coupling_size_MHz": 0.24, "highest_NQR_line_MHz": 0.188}, "H4": {"Vzz_1e21_V_per_m2": 3.85, "asymmetry": 0.11, "isotope": "2H", "quadrupole_coupling_size_MHz": 0.266, "highest_NQR_line_MHz": 0.207}, "H5": {"Vzz_1e21_V_per_m2": 3.4, "asymmetry": 0.1, "isotope": "2H", "quadrupole_coupling_size_MHz": 0.235, "highest_NQR_line_MHz": 0.182}, "H6": {"Vzz_1e21_V_per_m2": 2.88, "asymmetry": 0.09, "isotope": "2H", "quadrupole_coupling_size_MHz": 0.199, "highest_NQR_line_MHz": 0.153}, "H7": {"Vzz_1e21_V_per_m2": 3.05, "asymmetry": 0.14, "isotope": "2H", "quadrupole_coupling_size_MHz": 0.211, "highest_NQR_line_MHz": 0.166}, "H8": {"Vzz_1e21_V_per_m2": 3.27, "asymmetry": 0.12, "isotope": "2H", "quadrupole_coupling_size_MHz": 0.226, "highest_NQR_line_MHz": 0.177}, "H9": {"Vzz_1e21_V_per_m2": 2.98, "asymmetry": 0.16, "isotope": "2H", "quadrupole_coupling_size_MHz": 0.206, "highest_NQR_line_MHz": 0.163}, "H10": {"Vzz_1e21_V_per_m2": 3.44, "asymmetry": 0.13, "isotope": "2H", "quadrupole_coupling_size_MHz": 0.238, "highest_NQR_line_MHz": 0.186}}}, "ground_state": {"method": "r²SCAN+rVV10", "program": "dft", "energy_above_hull_meV_per_atom": 207, "magnetic_order": "ferromagnetic", "kind_of_order_is_decided_in_this_method": false}, "notes_on_the_results": {"notes": ["By Löwdin's projections, N2's p orbital along the axis of Vzz holds 1.52 electrons, and the two across it 1.11 each on average; N5's p orbital along the axis of Vzz holds 1.46 electrons, and the two across it 1.09 each on average; N7's p orbital along the axis of Vzz holds 1.46 electrons, and the two across it 1.08 each on average. These counts move charge from anions to cations, so they compare only between sites with like neighbours, and to about 0.03 electron. In our tests such counts followed large changes of a gradient, but not always those of about 10%.", "Where the asymmetry is near 1, Vzz's sign and axis say little.", "The remaining notes are on the crystal's structure and ground state.", "Its volume ends 6% smaller than in the measured structure from which it began. The calculation leaves out thermal and zero-point expansion.", "The magnetic order is undecided, since the lowest states are too close to rank with confidence."]}, "run_times": {"this_property": ["r²SCAN+rVV10 single point with electric field gradients (49 atoms, 120 k-points, spin-polarised): 84 s on 16 vCPUs (AMD EPYC).", "r²SCAN+rVV10 single point (49 atoms, 120 k-points, spin-polarised): 1.9 min on 16 vCPUs (AMD EPYC).", "Together these used 53 vCPU-minutes."]}}